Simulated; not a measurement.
{"material": "amorphous Si₇₈Y₂₂ oxynitride with 73% N", "family": "silicate glasses and oxynitrides", "design": {"base": "Si", "second": "Y", "second_percent": 22, "third": null, "third_percent": 0, "fourth": null, "fourth_percent": 0, "nitrogen": 73}, "nominal_atomic_percent": {"N": 42.39, "O": 15.68, "Si": 32.71, "Y": 9.23}, "method": "One cell of this glass, which learned potentials quenched from the melt and DFT then relaxed. One cell's values scatter about the glass's. Springs kept the hot anions from pairing. So fast a quench leaves more disorder than a real glass has, and the composition may really crystallise or unmix. VASP then calculated the cells in r²SCAN+rVV10 at one k-point, without spin. A cell counts as relaxed if no force is over 0.15 eV/Å. A learned potential proposes how the ions follow a strain or a field, and directions in which it slides are pinned. That can leave one cell's modulus a fifth too high. The moduli are Voigt's averages, an upper bound. Neighbours are counted within 1.32 times the cation's usual distance to its three nearest anions, and their means are over the cations. The mean bond length averages each kind of bond's median. The formation energy is from the elements' crystals and molecules, whose runs had their own cutoff and k-meshes, with no correction. The electrons' responses are plain r²SCAN's. The spectrum is of independent electrons on a finer mesh, with the empty bands raised by HSE06's shift. Tauc's line is fitted where α is 30,000 to 200,000 per cm, and no gap is given where it ends well below the cells' lowest transitions. The index is at 633 nm, from ε∞ in a finite field, with that spectrum's dispersion.", "check_against_measurements": {"summary": "Against measurements on dense films and bulk glasses of oxides and oxynitrides, this method's mean error, and its root-mean-square error in a change, were: density 1% low and 5% (45 cases); Young's modulus 18% low and 21% (29 cases); index 1% high and 3% (34 cases); dielectric constant κ 3% low and 37% (76 cases); Tauc gap 13% low and 23% (31 cases, and 1 with no value). Over amorphous materials of all sorts, they were 1% high and 2% for 50 bond lengths, and 1% high and 13% for 53 coordination numbers. No formation energy or thermal conductivity was compared.", "properties": {"density": {"bar": "met", "least_change_taken_as_resolved": "12%"}, "Young's modulus": {"bar": "missed, with an error in a change of 21% (23% among films), against a bar of 11% and 64% for predicting no change", "least_change_taken_as_resolved": "26%"}, "refractive index": {"bar": "missed, with an error in a change of 4.1% among films, against a bar of 3.5% and 19% for predicting no change", "least_change_taken_as_resolved": "7%"}, "dielectric constant κ": {"bar": "missed, with an error in a change of 37% (45% among films), against a bar of 15% and 90% for predicting no change", "least_change_taken_as_resolved": "45%"}, "Tauc gap": {"bar": "missed, with an error in a change of 23%, against a bar of 9% and 39% for predicting no change", "least_change_taken_as_resolved": "26%"}, "mean bond length": {"bar": "missed, with an error in a change of 2.7% among films, against a bar of 2% and 22% for predicting no change", "least_change_taken_as_resolved": "4%"}, "mean coordination number": {"bar": "missed, with an error in a change of 13% (15% among films), against a bar of 10% and 69% for predicting no change", "least_change_taken_as_resolved": "17%"}}}, "atoms_in_the_cell": {"N": 41, "O": 16, "Si": 32, "Y": 9}, "density_g_per_cm3": 3.679, "youngs_modulus_gpa": 203.879, "mean_coordination": 4.707, "mean_bond_length_angstrom": 1.957, "formation_energy_ev_per_atom": -1.796, "static_dielectric_constant": 11.619, "refractive_index": 2.034, "tauc_gap_ev": 4.504, "bulk_modulus_gpa": 129.601, "shear_modulus_gpa": 82.355, "electronic_dielectric_constant": 4.012, "hse06_gap_between_levels_at_gamma_ev": 4.096, "failures": [], "structure_from_the_learned_potential": {"cubic_cell_side_angstrom": 10.474, "positions_angstrom": {"N": [[6.765, 7.769, 9.053], [1.485, 8.797, 6.586], [0.403, 8.507, 0.918], [5.038, 7.671, 3.796], [9.754, 2.556, 3.27], [4.33, 1.859, 7.051], [9.93, 4.633, 6.194], [3.34, 6.826, 7.247], [4.879, 9.24, 0.202], [1.817, 2.562, 0.836], [7.275, 6.039, 1.36], [3.908, 4.136, 8.494], [4.008, 0.437, 2.331], [10.371, 1.696, 5.775], [7.912, 9.546, 0.425], [10.065, 7.571, 4.903], [7.469, 8.879, 4.339], [6.344, 0.234, 8.715], [2.168, 10.399, 0.521], [8.962, 7.798, 2.451], [5.586, 10.424, 5.238], [6.173, 8.111, 6.321], [2.108, 8.812, 3.778], [1.685, 2.949, 7.205], [4.6, 3.909, 0.683], [2.981, 0.417, 5.142], [7.752, 0.832, 2.591], [9.105, 7.199, 9.972], [8.421, 6.66, 6.956], [4.197, 4.828, 3.426], [4.153, 1.406, 9.822], [9.575, 5.407, 3.53], [1.481, 1.095, 3.034], [3.508, 6.812, 1.491], [7.931, 1.862, 0.014], [7.422, 6.106, 4.409], [4.49, 6.391, 9.736], [8.331, 10.24, 6.62], [10.154, 9.979, 4.257], [7.647, 2.261, 5.154], [1.448, 3.844, 4.475]], "O": [[0.543, 9.847, 8.884], [3.752, 9.923, 7.832], [10.178, 4.089, 10.237], [2.546, 6.386, 4.189], [10.085, 0.683, 1.043], [7.126, 3.503, 2.917], [2.483, 8.178, 9.566], [0.603, 6.843, 8.166], [7.531, 5.138, 9.387], [3.693, 4.334, 5.925], [0.97, 4.7, 2.049], [2.181, 5.093, 10.415], [5.793, 5.721, 7.33], [4.704, 2.388, 4.362], [6.141, 2.927, 9.071], [8.329, 2.153, 7.781]], "Si": [[8.441, 0.675, 1.042], [1.148, 1.12, 1.303], [6.525, 9.321, 9.778], [7.294, 1.72, 8.979], [4.47, 1.186, 5.421], [6.965, 9.66, 5.843], [3.304, 3.3, 7.17], [3.907, 7.795, 0.016], [1.277, 9.233, 10.199], [4.337, 5.791, 8.128], [0.856, 8.786, 4.986], [8.619, 1.446, 6.295], [1.091, 4.007, 0.508], [2.665, 10.42, 3.505], [3.827, 0.196, 0.606], [2.882, 4.803, 4.576], [9.219, 8.288, 0.772], [9.18, 5.994, 5.392], [7.58, 6.542, 10.194], [4.598, 3.076, 9.66], [8.208, 6.208, 2.774], [0.571, 3.363, 5.995], [8.036, 2.251, 3.495], [3.982, 6.531, 3.142], [4.693, 0.663, 8.315], [0.08, 1.184, 4.065], [0.106, 4.069, 3.33], [6.468, 7.497, 4.679], [9.091, 8.696, 3.935], [1.949, 7.553, 7.73], [3.716, 5.369, 0.415], [6.837, 7.005, 7.46]], "Y": [[0.871, 7.062, 2.573], [9.615, 5.168, 8.454], [6.033, 9.91, 2.853], [9.484, 8.499, 7.875], [1.77, 0.593, 7.215], [3.852, 8.682, 5.775], [7.05, 3.843, 0.704], [3.499, 2.792, 2.488], [6.115, 4.008, 4.868]]}}, "structure_relaxed_by_dft": {"cubic_cell_side_angstrom": 10.451, "positions_angstrom": {"N": [[6.72, 7.748, 9.033], [1.497, 8.771, 6.564], [0.413, 8.435, 0.888], [5.05, 7.649, 3.78], [9.73, 2.547, 3.272], [4.317, 1.856, 7.033], [9.897, 4.626, 6.18], [3.342, 6.802, 7.21], [4.879, 9.226, 0.208], [1.788, 2.521, 0.741], [7.223, 6.048, 1.367], [3.902, 4.13, 8.491], [4.005, 0.439, 2.33], [10.349, 1.7, 5.764], [7.889, 9.519, 0.423], [10.035, 7.557, 4.907], [7.464, 8.87, 4.316], [6.34, 0.239, 8.698], [2.163, 10.349, 0.535], [8.96, 7.774, 2.436], [5.572, 10.409, 5.21], [6.174, 8.099, 6.299], [2.112, 8.792, 3.745], [1.674, 2.95, 7.213], [4.568, 3.907, 0.709], [2.966, 0.417, 5.123], [7.709, 0.838, 2.585], [9.067, 7.157, 9.948], [8.403, 6.64, 6.952], [4.183, 4.832, 3.433], [4.132, 1.396, 9.795], [9.587, 5.401, 3.474], [1.487, 1.113, 3.016], [3.473, 6.808, 1.49], [7.935, 1.865, 0.018], [7.448, 6.097, 4.412], [4.481, 6.377, 9.714], [8.319, 10.23, 6.601], [10.148, 9.957, 4.244], [7.623, 2.264, 5.151], [1.45, 3.841, 4.487]], "O": [[0.543, 9.82, 8.859], [3.768, 9.889, 7.809], [10.098, 4.131, 10.301], [2.546, 6.399, 4.217], [10.057, 0.63, 1.075], [7.112, 3.517, 2.915], [2.493, 8.162, 9.519], [0.607, 6.821, 8.142], [7.483, 5.121, 9.373], [3.686, 4.333, 5.933], [1.079, 4.627, 2.08], [2.151, 5.088, 10.367], [5.787, 5.696, 7.286], [4.671, 2.406, 4.356], [6.116, 2.913, 9.086], [8.311, 2.17, 7.768]], "Si": [[8.416, 0.667, 1.041], [1.136, 1.101, 1.285], [6.511, 9.304, 9.752], [7.281, 1.721, 8.968], [4.452, 1.187, 5.401], [6.955, 9.659, 5.815], [3.297, 3.295, 7.172], [3.907, 7.781, 0.015], [1.281, 9.196, 10.172], [4.334, 5.773, 8.104], [0.869, 8.753, 4.969], [8.604, 1.455, 6.285], [1.081, 3.992, 0.506], [2.665, 10.399, 3.485], [3.814, 0.203, 0.606], [2.877, 4.811, 4.591], [9.201, 8.255, 0.756], [9.15, 5.993, 5.397], [7.526, 6.533, 10.171], [4.567, 3.069, 9.667], [8.2, 6.186, 2.758], [0.566, 3.365, 5.999], [8.006, 2.252, 3.493], [3.975, 6.525, 3.138], [4.693, 0.666, 8.294], [0.088, 1.182, 4.055], [0.118, 4.049, 3.333], [6.479, 7.48, 4.669], [9.085, 8.68, 3.909], [1.956, 7.53, 7.71], [3.688, 5.363, 0.407], [6.82, 6.993, 7.443]], "Y": [[0.901, 7.018, 2.54], [9.585, 5.161, 8.462], [6.024, 9.845, 2.783], [9.476, 8.491, 7.818], [1.774, 0.6, 7.215], [3.862, 8.66, 5.753], [7.03, 3.838, 0.71], [3.423, 2.8, 2.512], [6.092, 4.015, 4.871]]}}, "run_times": ["melt and quench on the learned potential PET-MAD-S 1.6 (with VASP's single points, to correct its pressure), 6 runs (98 to 100 atoms): 5,236 to 7,426 s each on 4 vCPUs (AMD EPYC).", "r²SCAN+rVV10 relaxation in VASP, 6 runs (98 to 100 atoms): 267 to 1,134 s each on 16 vCPUs (AMD EPYC).", "r²SCAN response to a field in VASP, 4 runs (98 to 100 atoms): 1,312 to 1,341 s each on 16 vCPUs (AMD EPYC, Intel Xeon).", "r²SCAN+rVV10 force constants in VASP, 4 runs (98 to 100 atoms): 573 to 647 s each on 16 vCPUs (AMD EPYC, Intel Xeon).", "r²SCAN+rVV10 elastic constants in VASP, 6 runs (98 to 100 atoms): 374 to 978 s each on 16 vCPUs (AMD EPYC, Intel Xeon).", "HSE06 levels in VASP, 4 runs (98 to 100 atoms): 134 to 169 s each on 16 vCPUs (AMD EPYC).", "r²SCAN optical spectrum in VASP, 4 runs (98 to 100 atoms): 539 to 708 s each on 16 vCPUs (AMD EPYC)."]}